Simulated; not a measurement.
{"formula": "Li8ThSe6", "space_group": "R-3", "property": "relaxed structure and formation energy", "method": {"name": "r²SCAN", "program": "our DFT code", "known_error": "On compounds other than oxides and halides in our tests, it missed measured formation enthalpies by 0.06 eV per atom and volumes by 1.6% on average. Its competing phases and elements may have used any of our builds. Put on one zero, their energies agreed within 0.13 meV per atom in nine of ten, but about one magnetic run in fifty ended in another state."}, "notes": ["A learned potential took the relaxation's first steps, and DFT finished it. No distortion of lower symmetry was looked for, except any that an order of spins or orbitals brings, so the crystal may be unstable against one.", "The values with spin–orbit coupling rest on a further run, with no atom moved. All the others leave it out. In our tests on ThN and ThTe, the coupling raised the formation energy by 0.01 eV per atom in our DFT code, but by 0.06 and 0.03 in VASP.", "The hull is built from a list of measured and predicted phases of these elements, in the same method. Most of those were relaxed by a learned potential and then loosely by DFT, which in a few left the potential's cell as it was.", "In our tests the cohesive energies of Th to Cm missed by up to 1 eV per atom.", "A label such as Li1 counts that element's sites, in the structure's order.", "The formation energy is relative to bcc Li, fcc Th and trigonal Se.", "Our list of phases has no other structure of this formula, so none was compared.", "Thorium has no stable isotope, so this crystal is radioactive.", "The gap in r²SCAN is typically 20 to 30% too narrow, by our tests.", "With spin–orbit coupling a gap in r²SCAN is usually too narrow, so it needn't be nearer the real one than the gap without."], "structure": {"cell": {"a": 7.217, "c": 20.467}, "sites": [["Li", "6c", 0, 0, 0.3366], ["Li", "18f", 0.0059, 0.3469, 0.876], ["Th", "3a", 0, 0, 0], ["Se", "18f", 0.0034, 0.3406, 0.7486]], "relaxed_in": "r²SCAN", "before_relaxation": {"source": "a calculated one from the Alexandria database", "space_group": "R-3", "cell": {"a": 7.245, "c": 20.501}, "sites": [["Li", "6c", 0, 0, 0.3358], ["Li", "18f", 0.0057, 0.346, 0.8762], ["Th", "3a", 0, 0, 0], ["Se", "18f", 0.003, 0.3402, 0.7482]]}}, "values": {"formation_energy_eV_per_atom": -1.547, "energy_above_hull_meV_per_atom": 3, "cohesive_energy_eV_per_atom": 3.8, "band_gap_eV": 3.51, "gap_is_direct": false, "least_direct_gap_eV": 3.64, "density_g_per_cm3": 4.11, "volume_Å3_per_atom": 20.52, "magnetic_order": "none", "formation_energy_with_spin_orbit_eV_per_atom": -1.546, "band_gap_with_spin_orbit_eV": 3.37, "least_direct_gap_with_spin_orbit_eV": 3.59, "dimensions_of_bonding": 3, "is_polar": false, "nearest_neighbours_Å": {"Li–Se": 2.52, "Th–Se": 2.9}, "neighbours": {"Li1": "6 Se (3 at 2.89 and 3 at 3.00 Å) [LiSe₆ octahedron]", "Li2": "4 Se at 2.52 to 2.61 Å [LiSe₄ tetrahedron, angles 106 to 113°]", "Th": "6 Se at 2.90 Å [ThSe₆ octahedron]", "Se": "6 Li at 2.52 to 3.00 Å and 1 Th at 2.90 Å"}, "shortest_distances_of_other_pairs_Å": {"Li–Li": 2.97, "Li–Th": 3.55}, "lowest_mixture_of_other_formulas": [{"formula": "Li2Se", "space_group": "Fm-3m", "share_of_atoms": 0.8, "formation_energy_eV_per_atom": -1.429, "structure_is_from": "the Materials Project"}, {"formula": "ThSe2", "space_group": "P4/n", "share_of_atoms": 0.2, "formation_energy_eV_per_atom": -2.032, "structure_is_by_analogy": true}], "energy_above_that_mixture_meV_per_atom": 3}, "notes_on_the_results": {"notes": ["Through its 6 Se, Li1 shares edges with 9 Li and 3 Th, and corners with 12 Li (Li–Se–Li 124 to 165°). Through its 4 Se, Li2 shares edges with 5 Li and 1 Th, and corners with 10 Li (Li–Se–Li 105 to 165°) and 2 Th. Through its 6 Se, Th shares edges with 12 Li, and corners with 12 Li.", "The ThSe₂ in the mixture lies 10 meV per atom below a measured form, which is in space group Pnma (COD 9009201).", "No moments survive from a start with parallel spins.", "The band gap is indirect, from Γ to a point near k = (0.41, 0.18, 0.06). The least direct gap lies at a point near k = (0.63, −0.33, 0.17). Here k is in the reciprocal axes of the conventional cell."]}, "run_times": {"relaxation_and_ground_state": ["The learned potential PET-MAD, first guess at the structure, which DFT may not use (15 atoms): 14 s on 4 vCPUs (AMD EPYC).", "Our DFT code, r²SCAN single point, 3 runs (15 atoms): from 7 s (25 k-points) to 17 s (50 k-points, spin-polarised) on 4 vCPUs (AMD EPYC), summing to 39 s.", "Our DFT code, r²SCAN relaxation (15 atoms, 50 k-points, 4 steps): 11 s on 16 vCPUs (AMD EPYC).", "Our DFT code, r²SCAN single point with band energies, 2 runs (15 atoms, 50 k-points): 6 s (bands at 37 k-points) and 8 s (bands at 59 k-points) on 16 vCPUs (AMD EPYC).", "Our DFT code, r²SCAN single point with band energies (15 atoms, 50 k-points, bands at 19 k-points): 11 s on 4 vCPUs (AMD EPYC).", "Our DFT code, r²SCAN+SOC single point with band energies, 2 runs (15 atoms, 25 k-points): 8 s (bands at 11 k-points) and 9 s (with a search for the band edges over many further k-points) on 16 vCPUs (AMD EPYC).", "Together these used 15 vCPU-minutes."]}}